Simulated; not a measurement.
{"formula": "Mn3Si", "space_group": "Fm-3m", "property": "relaxed structure and ground state", "method": {"name": "revPBE+D3", "program": "dft", "in_general": "The crystal is relaxed with density functional theory in a plane-wave PAW code, using revPBE+D3, with spin. That is revPBE, a GGA functional, with the D3(BJ) correction for dispersion forces. DFT starts from a learned potential's guess (PET-MAD or PET-OMat) where that lies near the starting structure, and from the starting structure too where the guess goes far. A few collinear magnetic orders are tried wherever a moment survives, and the relaxation keeps the starting symmetry unless such an order lowers it. All this is at 0 K, for perfectly ordered crystals, without zero-point energy, spin–orbit coupling or a Hubbard U."}, "values": {"volume_Å3_per_atom": 10.69, "density_g_per_cm3": 7.49, "formation_energy_eV_per_atom": -0.456, "band_gap_eV": 0.0, "magnetic_order": "antiferromagnetic", "net_spin_moment_μB_per_formula_unit": 0.0, "largest_atomic_spin_moment_μB": 2.03}, "structure": {"cell": {"a": 5.551}, "sites": [["Mn", "4a", 0, 0, 0], ["Mn", "8c", 0.25, 0.25, 0.25], ["Si", "4b", 0.5, 0.5, 0.5]], "relaxed_in": "revPBE+D3", "starting_structure": "a measured one from the Crystallography Open Database", "before_relaxation": {"space_group": "Fm-3m", "cell": {"a": 5.722}, "sites": [["Mn", "4a", 0, 0, 0], ["Mn", "8c", 0.25, 0.25, 0.25], ["Si", "4b", 0.5, 0.5, 0.5]]}}, "measured": ["Measured at an unlisted temperature: a = 5.722 Å (Acta Chemica Scandinavica, 1960; COD 9015794). The relaxed volume is 8.7% smaller."], "notes_on_the_results": {"notes": ["Relaxed Mn₃Si: space group Fm-3m, 4 atoms in the primitive cell, 10.69 Å³ per atom, 7.49 g/cm³", "Neighbours: Mn1 has 8 Mn at 2.40 Å and 6 Si at 2.78 Å. Mn2 has 10 Mn (4 at 2.40 and 6 at 2.78 Å) and 4 Si at 2.40 Å. Si has 14 Mn (8 at 2.40 and 6 at 2.78 Å). The shortest Si–Si distance is 3.93 Å.", "Formation energy: −0.456 eV per atom, from antiferromagnetic γ-Mn (space group I4/mmm, not its usual form) and Si (space group Fd-3m).", "Magnetism: antiferromagnetic, with no net moment. Spins are opposed in half of the Mn1–Mn1 pairs at 3.93 Å and in all at 5.55 Å. The spins form alternating (111) layers, 3.2 Å apart. The moments within atomic spheres, whose radii are about 0.4 of each atom's shortest bond and so grow with it, are Mn1 ±2.03, Mn2 ±0.26 μB.", "This is the lowest state found from 13 collinear starts. On the structure relaxed from parallel spins, rougher runs with fewer k-points give the states these energies in meV per magnetic atom, by the share of Mn1–Mn1 pairs that are opposed: this order (half at 3.94 Å), −5.4; parallel on Mn1 with Mn2 opposed, 0; 2/3 at 3.94 Å, +18.1; no moments, +425. With each relaxed and with the full k-points, this state lies 9.9 meV per magnetic atom below the state whose large Mn spins are parallel. The atoms that count as magnetic here are 1/3 of the Mn.", "Band gap (revPBE+D3): none, so it is a metal. The density of states at the Fermi level, averaged over about 0.1 eV, is 1.03 per eV per atom."]}, "run_times": {"this_calculation": ["revPBE+D3 single point, 6 runs (spin-polarised): from 3 s (4 atoms, 9×9×9 k-mesh, light settings) to 19 s (4 atoms, 864 k-points, light settings) on 4 vCPUs (AMD EPYC), summing to 55 s.", "revPBE+D3 relaxation, 2 runs (4 atoms, spin-polarised, 4 steps): 5 s (1,024 k-points) and 10 s (17×17×17 k-mesh) on 4 vCPUs (AMD EPYC).", "revPBE+D3 relaxation, 2 runs (spin-polarised): 4 s (4 atoms, 18×18×18 k-mesh, 4 steps) and 5 s (8 atoms, 500 k-points, 5 steps) on 16 vCPUs (AMD EPYC).", "revPBE+D3 single point, 11 runs (light settings): from 3 s (4 atoms, 9×9×9 k-mesh) to 8 s (8 atoms, 432 k-points, spin-polarised) on 4 vCPUs (AMD EPYC), summing to 57 s.", "revPBE+D3 single point (8 atoms, 2,916 k-points, spin-polarised): 6 s on 16 vCPUs (AMD EPYC).", "revPBE+D3 single point with band energies (8 atoms, 2,916 k-points, bands at 266 k-points, spin-polarised): 15 s on 16 vCPUs (AMD EPYC).", "s-dftd3, D3 dispersion energies at several volumes (4 atoms): 1 s on 4 vCPUs (AMD EPYC).", "Together these used 17 vCPU-minutes."]}}